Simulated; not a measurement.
{"formula": "LiNbO2", "space_group": "P6_3/mmc", "property": "core-level binding energy in X-ray photoemission", "of": {"line": "Nb 3d5/2"}, "method": {"name": "HSE06 without the valence electrons' spin–orbit coupling, with a core electron taken out of one atom in a supercell of 72 atoms, and the valence electrons relaxed (ΔSCF)", "program": "dft", "known_error": "In our tests without moments, this calculation in HSE06 put 15 measured lines of elements past Ti too low by 0.4 to 2.8 eV, so only differences between one element's crystals should be set against measurements."}, "notes": ["The hole leaves the supercell charged. The DFT code adds 0.23 eV for its periodic images, with the electrons' permittivity of 3.6 to 10.6 that it gives in r²SCAN.", "Counted from the valence band's top, an energy tells as much of that top as of the atom's charge, and a spectrum that is counted from the Fermi level would lie higher.", "The energies are the calculation's own, with no measured line to set their scale. In the supercell, the DFT code's search for a lower state of the electrons was off. Satellites, vibrations and surfaces are left out.", "The remaining notes are on the crystal's structure and ground state.", "The gap in r²SCAN is typically 20 to 30% too narrow, by our tests."], "structure": {"cell": {"a": 2.903, "c": 10.436}, "sites": [["Li", "2a", 0, 0, 0], ["Nb", "2c", "1/3", "2/3", 0.25], ["O", "4f", "1/3", "2/3", 0.6232]], "relaxed_in": "r²SCAN", "starting_structure": "a measured one from the Crystallography Open Database"}, "values": {"binding_energy_from_the_valence_band_top_eV": 203.48, "counted_from": "the valence band's top"}, "ground_state": {"method": "r²SCAN", "program": "dft", "energy_above_hull_meV_per_atom": 0, "magnetic_order": "none"}, "notes_on_the_results": {"notes": ["The same calculation in plain r²SCAN gives 205.12 eV. Part of that difference is the core's own, and alike in all of the element's crystals."]}, "run_times": {"this_property": ["HSE06 single point (8 atoms, 162 k-points): 8 s on 16 vCPUs (AMD EPYC).", "r²SCAN DFPT permittivity and Born charges with their ground state (8 atoms, 300 k-points, 300-point k-mesh for the density and further k-points of its own for the field's response): 17 s on 4 vCPUs (AMD EPYC).", "pydefect, image-charge correction: 2 s on 4 vCPUs (AMD EPYC).", "HSE06 ΔSCF core-level binding energy from a ground state and a spin-polarised core-hole run (72 atoms, 18 k-points): 22 min on 16 vCPUs (AMD EPYC).", "r²SCAN single point (8 atoms, 162 k-points): 5 s on 4 vCPUs (AMD EPYC).", "r²SCAN ΔSCF core-level binding energy from a ground state and a spin-polarised core-hole run (72 atoms, 18 k-points): 84 s on 16 vCPUs (AMD EPYC).", "Together these used 6.4 vCPU-hours."]}}